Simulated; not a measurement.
{"formula": "Ho2CrS4", "space_group": "Pca2_1", "property": "altermagnetism and spin splitting", "method": {"name": "r²SCAN", "program": "our DFT code", "known_error": "Its classing of a given order agreed with a second analysis for all 137 antiferromagnets in our tests, and r²SCAN overstated the largest splitting by 40% in the one metal that we set against photoemission (Yang et al., arXiv:2405.12575)."}, "notes": ["These values belong to the calculated collinear order, which may well not be the real one, and another order would have others.", "The class leaves out the moments of the 4f electrons that are held in the core, and so holds only while those have no order of their own.", "The remaining notes are on the crystal's structure and ground state.", "Ho is calculated as trivalent, with its 4f electrons held in the core, so their moment and levels are left out. Its PAW file is pslibrary's, regenerated with an added f projector that was set by agreement with VASP.", "r²SCAN can choose the wrong magnetic order, or give one to a crystal that really has none.", "r²SCAN puts the magnetic metals Cr, Fe and Co too low in energy beside many of their compounds, so this crystal's energy above the hull may be too high."], "caution": "The crystal's structure or ground state is in some doubt; see the notes after the results.", "structure": {"cell": {"a": 12.547, "b": 7.486, "c": 12.506}, "sites": [["Ho", "4a", 0.1078, 0.1127, 0], ["Ho", "4a", 0.1283, 0.6142, 0.3607], ["Ho", "4a", 0.1352, 0.3641, 0.6925], ["Ho", "4a", 0.1345, 0.8642, 0.6958], ["Cr", "4a", 0.1104, 0.614, 0.9927], ["Cr", "4a", 0.1271, 0.116, 0.3638], ["S", "4a", 0.0084, 0.1158, 0.8079], ["S", "4a", 0.028, 0.6142, 0.5551], ["S", "4a", 0.0274, 0.6168, 0.8172], ["S", "4a", 0.0519, 0.1162, 0.5472], ["S", "4a", 0.2091, 0.1129, 0.188], ["S", "4a", 0.2112, 0.6149, 0.1631], ["S", "4a", 0.2251, 0.853, 0.9149], ["S", "4a", 0.2393, 0.3496, 0.908]], "relaxed_in": "r²SCAN", "starting_structure": "a calculated one from the Materials Project"}, "values": {"is_altermagnet_without_4f_moments": true, "largest_spin_moment_within_a_sphere_without_4f_moments_μB": 3.42, "wave_type": "d", "mean_splitting_in_the_top_1_eV_of_filled_states_eV": 0.003, "mean_splitting_in_the_bottom_1_eV_of_empty_states_eV": 0.007, "largest_splitting_in_those_filled_states_eV": 0.029, "is_clearly_below_other_sorts_of_order": false, "best_other_order_less_best_altermagnet_meV_per_magnetic_atom": 0.8}, "ground_state": {"method": "r²SCAN", "program": "our DFT code", "energy_above_hull_meV_per_atom": 24, "magnetic_order_without_4f_moments": "antiferromagnetic"}, "notes_on_the_results": {"notes": ["In the calculated order, spins are opposed in all of the Cr1–Cr2 pairs at 3.95 Å and in none at 5.23 Å. An element's sites are numbered as they come in the structure. The real crystal's pattern can be another.", "It is an altermagnet, of d-wave type. No translation or inversion takes one spin's atoms to the other's, but a glide reflection does. So the two spins' bands are split, with a sign that changes across two surfaces through Γ. Of the orders that were searched, the best that isn't an altermagnet lies 2.3 meV per Cr higher. An order that alternates from cell to cell is no altermagnet. For each of the 7 distinct ways to double the cell, the one that is most like this order was also run, with no atom moved from this order's own relaxed structure. The lowest of those, which alternates across the (001) planes, lies within 1 meV per Cr of it, which is too close to rank. The energy that is given for the best other order counts the lowest of the doubled cells too.", "The splittings leave out spin–orbit coupling, and are between each band and the same band of the other spin at its k-point. A mean splitting is over a mesh of 251 k-points that is skewed to keep off the planes where symmetry allows no splitting. The largest splitting found in the top 1 eV of the filled states is 0.029 eV, between −0.45 and −0.43 eV from the valence top, at a point near k = (0.29, 0.47, 0.07). Bands are paired in order of energy, which understates a splitting where they cross. Here k is in the reciprocal axes of the conventional cell.", "The remaining notes are on the crystal's structure and ground state.", "Without a U, the gap in r²SCAN of a compound with moments on an open d shell can be several times too narrow."]}, "run_times": {"this_property": ["Our DFT code, r²SCAN single point with band energies (56 atoms, 45 k-points, bands at 125 k-points, spin-polarised): 9.2 min on 16 vCPUs (Intel Xeon).", "Our DFT code, r²SCAN single point, 8 runs (spin-polarised): from 56 s to 4.3 min (both of those: 112 atoms, 8 k-points) on 16 vCPUs, summing to 24 min.", "Together these used 8.7 vCPU-hours."]}}